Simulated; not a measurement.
{"formula": "Ag2HgGeTe2Se2", "space_group": "C2", "property": "lattice thermal conductivity", "of": {"temperature_K": 600}, "method": {"name": "the phonons' Boltzmann equation with three-phonon, four-phonon and isotope scattering, and wave-like tunnelling between branches, on forces from r²SCAN+rVV10", "program": "The DFT code, phono3py 4.13 and FourPhonon 1.3, with our own scripts for the force constants", "known_error": "In our tests near 300 K, some in PBEsol, crystals that were too anharmonic for this method or had imaginary modes came out at 0.3 to 4 times the measured value."}, "notes": ["Te and Se are ordered here on sites with like surroundings, over which a real sample may mix them at random. The conductivity is the ordered model's. Scattering by disorder is left out, so the disordered alloy's may be several times lower, above all where it mixes unlike masses.", "Wavevectors q are in the reciprocal axes of the conventional cell.", "The values leave out spin–orbit coupling.", "The remaining notes are on the crystal's structure and ground state.", "The ground state's two gaps alone don't show whether spin–orbit coupling has inverted the bands.", "r²SCAN+rVV10 puts Cu's and Ag's filled d levels too high, so such a compound's gap is typically 0.6 to 1.1 eV too narrow, and can close."], "caution": "Some of these results are doubtful; see the notes after them.", "structure": {"cell": {"a": 13.499, "b": 6.108, "c": 6.079, "beta": 115.28}, "sites": [["Ag", "4c", 0.2451, 0, 0.2891], ["Hg", "2a", 0, 0.4065, 0], ["Ge", "2b", 0, 0.9214, 0.5], ["Te", "4c", 0.1357, 0.1824, 0.8364], ["Se", "4c", 0.1112, 0.7208, 0.3556]], "relaxed_in": "r²SCAN+rVV10", "starting_structure": "a calculated one from the Open Quantum Materials Database"}, "values": {"conductivity_W_per_m_K": null}, "ground_state": {"method": "r²SCAN+rVV10", "program": "dft", "energy_above_hull_meV_per_atom": 32, "magnetic_order": "none"}, "notes_on_the_results": {"notes": ["The conductivity isn't settled, since in displacements as large as thermal motion's at 600 K the cubic forces are 36.3% of the harmonic ones, and we trust force constants of the lattice at rest only up to 30%. The fitted force constants give no imaginary phonon.", "Its phonons' widths are on average 30.8% of their frequencies, counting none as over 100%, where we trust this perturbation theory only up to 8%. Without four-phonon scattering, whose calculated rates are unsure once they are so high, the mean width would be 14.2%. The solution itself came to 0.25 W/(m K), as a mean over directions. That and the figures below may be far off, and count as no values. In our tests, crystals that were too anharmonic mostly came out at 0.4 to 0.9 times their measured conductivities, but CuI at 4 times. The force constants were fitted to the forces in 178 randomly displaced supercells, without the long-range forces of Born charges, for which the crystal's gap in r²SCAN+rVV10 is too narrow.", "By direction, the solution came to 0.26 W/(m K) along a, 0.24 along b and 0.26 along c.", "The heat capacity is 1.45 MJ/(m³ K). In displacements as large as classical thermal motion's, the cubic forces are 36% of the harmonic ones. The strongest bonds set that figure, which says little of a loosely held atom. Over all the modes, most of which carry little heat, the phonons' widths are on average 30.8% of their frequencies, and would be 14.2% without four-phonon scattering. Four-phonon collisions make 49% of the scattering of those that carry the heat.", "Half of the heat is carried by phonons below 21 cm⁻¹, and nine tenths below 75, in a spectrum that reaches 270 and whose widest gap runs from 179 to 210. Half is carried by free paths of over 0.61 nm, in modes that hold 1.3% of the heat capacity. Half is carried by phonons that are faster than 1.1 km/s, and half by those that live longer than 0.70 ps. These medians follow whichever modes still carry the heat, so more scattering can raise them.", "By frequency, in steps of 20 cm⁻¹ from zero, the shares of the heat are 48, 18, 13, 12, 2, 1 and 2%, with 4% above 140. By branch, counted from the lowest at each wavevector, the first 6 carry 29, 20, 7, 4, 4 and 3%, and the other 18 together 33%.", "These are the 8 modes with the largest shares of the heat on this mesh of 1,430 wavevectors, each with its number of equivalent wavevectors, its frequency, speed and lifetime, and their joint share: branch 1 at q = (0, 0, 1/13), ×2, 5 cm⁻¹, 2.0 km/s, 13 ps, 5.5%; branch 1 at q = (1/5, 0, −1/13), ×2, 3 cm⁻¹, 1.8 km/s, 15 ps, 5.3%; branch 1 at q = (1/5, 0, 0), ×2, 8 cm⁻¹, 1.4 km/s, 13 ps, 3.0%; branch 2 at q = (1/5, 0, 0), ×2, 9 cm⁻¹, 1.6 km/s, 6.5 ps, 1.9%; branch 2 at q = (0, 1/11, 0), ×2, 8 cm⁻¹, 1.6 km/s, 6.3 ps, 1.8%; branch 1 at q = (1/5, 1/11, −1/13), ×4, 7 cm⁻¹, 1.4 km/s, 5.1 ps, 1.8%; branch 1 at q = (0, 1/11, 1/13), ×4, 7 cm⁻¹, 1.2 km/s, 7.1 ps, 1.8%; branch 1 at q = (1/5, 1/11, 0), ×4, 7 cm⁻¹, 0.95 km/s, 10 ps, 1.8%. The modes nearest Γ also stand for the longer waves that the mesh misses, so their shares, and those of the lowest frequencies, depend on the mesh. The four-phonon rates are sampled at random, so the lifetime and share of a mode that is scattered mostly that way can be far off.", "It would be 25% higher without four-phonon scattering, the same with one isotope of each element, and the same by relaxation times, which treat every collision as resisting the flow. Tunnelling between modes gives 83% of it, or 0.21 W/(m K), which is left out of the shares of the heat above. Our own correction for the longest sound waves, which phono3py's mesh samples poorly, gives 2% of the conductivity. In grains of 100 nm, whose walls scatter every phonon, it is 0.25 W/(m K), or 100% as much. That includes 0.21 W/(m K) of tunnelling, which was calculated again with the walls' scattering added to the modes' widths. Of the heat in those grains, tunnelling aside, half is carried below 23 cm⁻¹ and nine tenths below 76, and the lowest three branches carry 54%. With tunnelling, the conductivity within such a grain is 0.25 W/(m K) along a, 0.23 along b and 0.25 along c. Tunnelling isn't calculated again for the mean values without four-phonon scattering and with one isotope of each element, but is held at 0.21 W/(m K).", "By the fitted force constants, the lowest optical mode at Γ is 19 cm⁻¹, with 48% of its kinetic energy on Hg, 26% on Ag and 18% on Te; and the lowest mode of the waves that double the cell, at the zone-boundary point q = (1, 0, 0), is 10 cm⁻¹, with 64% of its kinetic energy on Ag and 26% on Te. Under 40 cm⁻¹ the fit can be off by tens of cm⁻¹, and can hide a weak instability. A mode can be low because its atoms are heavy, so these shares needn't show which atom is held most loosely.", "At 600 K its phonons are strongly damped. Heat then also shifts their frequencies, which is left out, and can change the value by a third or more.", "A separate calculation of its harmonic spectrum, by frozen waves, found no imaginary mode at its own wavevectors.", "The remaining notes are on the crystal's structure and ground state.", "The crystal's relaxation moved far from the starting structure."]}, "run_times": {"this_property": ["Drawing of randomly displaced supercells: 1 s on 4 vCPUs (AMD EPYC).", "r²SCAN+rVV10 single point, 182 runs: from 15 s (32 atoms, 16 k-points) to 73 s (40 atoms, 36 k-points) on 16 vCPUs, summing to 87 min.", "phono3py and FourPhonon, phonon Boltzmann transport with three-phonon scattering and randomly sampled four-phonon processes, after a fit of force constants to given forces (8 atoms, 1,430 three-phonon q-points): 5.1 min on 16 vCPUs (Intel Xeon).", "Together these used 25 vCPU-hours."]}}